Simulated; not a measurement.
{"formula": "Hf2CoPdCu2Al2", "space_group": "P-4m2", "property": "orbital make-up of the electronic states", "method": {"name": "r²SCAN, with Löwdin's projections of the states", "program": "our DFT code", "known_error": "In our tests on 61 crystals, our DFT code and VASP agreed within 0.05 eV on a centre and 1 point on a share nine times in ten, but another choice of orbitals often changes a share by 10 to 60% of itself, and typically moves a centre by 0.1 eV, or by 0.3 for an early metal's d and 0.7 for a metal's p."}, "notes": ["Our DFT code projects the states on free atoms' orbitals, made orthogonal by Löwdin's method, and our own script averages over energy, so counts and shares are approximate.", "A shell's centre is the mean energy of the middle 80% of its filled states, over all its element's atoms, and its marks are the means around their 10% and 90% points. Its count includes its share of the bonds, so a formally empty shell has one too.", "Energies are from the Fermi level, and states are counted down to −12 eV, or −17 for Hf 5d and Al 3p. A shell may have gaps between its marks, so its centre is a mean and needn't be a level. Weight in a distant band can pull a mark far out, and the centre too.", "Densities of states are of both spins, and are converged to about 5%, except beside narrow peaks and in dips. Those at the Fermi level are averaged over about 0.1 eV, so beside a steep edge they take in its tail.", "The rest of the states lies in shells that aren't named, such as most elements' outer s, or in no orbital, as between the atoms. Most metals' empty p shells aren't projected on, so their neighbours' counts and shares take in part of that weight.", "These states are calculated without spin–orbit coupling, which would split Hf 5d.", "The remaining notes are on the crystal's structure and ground state.", "r²SCAN puts the magnetic metals Cr, Fe and Co too low in energy beside many of their compounds, so one that has been made can seem unstable, most of all where that element is among its competing phases.", "r²SCAN can give a metal moments that are too large, or that the real one lacks, and can choose the wrong order."], "values": {"filled_shells": {"Hf 5d": {"electrons_per_atom": 3.3, "centre_eV": -2.77, "lower_mark_eV": -5.9, "upper_mark_eV": -0.4}, "Co 3d": {"electrons_per_atom": 7.8, "centre_eV": -2.37, "lower_mark_eV": -3.9, "upper_mark_eV": -1.1}, "Pd 4d": {"electrons_per_atom": 9.2, "centre_eV": -4.04, "lower_mark_eV": -5.4, "upper_mark_eV": -2.3}, "Cu 3d": {"electrons_per_atom": 9.7, "centre_eV": -3.65, "lower_mark_eV": -4.5, "upper_mark_eV": -2.5}, "Al 3p": {"electrons_per_atom": 2.6, "centre_eV": -3.28, "lower_mark_eV": -6.2, "upper_mark_eV": -0.7}}, "states_at_the_fermi_level_per_eV_per_atom": 0.33, "mean_states_per_eV_per_atom_in_ranges_from_the_fermi_level": {"−1.5 to 0 eV": 0.55, "−0.3 to 0 eV": 0.45, "0 to 0.3 eV": 0.27, "0 to 1.5 eV": 0.31}, "shares_at_the_fermi_level_percent": {"Hf 5d": 43, "Al 3p": 17, "Co 3d": 14, "Cu 3d": 11, "Pd 4d": 5, "the rest": 10}, "states_at_the_fermi_level_per_eV_per_atom_of_its_element": {"Hf 5d": 0.58, "Co 3d": 0.36, "Pd 4d": 0.12, "Cu 3d": 0.14, "Al 3p": 0.23}}, "structure": {"cell": {"a": 4.369, "c": 6.253}, "sites": [["Hf", "2g", 0, 0.5, 0.2403], ["Co", "1a", 0, 0, 0], ["Pd", "1c", 0.5, 0.5, 0.5], ["Cu", "1b", 0.5, 0.5, 0], ["Cu", "1d", 0, 0, 0.5], ["Al", "2g", 0, 0.5, 0.7574]], "relaxed_in": "r²SCAN", "starting_structure": "a calculated one from the Open Quantum Materials Database"}, "ground_state": {"method": "r²SCAN", "program": "our DFT code", "energy_above_hull_meV_per_atom": 32, "magnetic_order": "antiferromagnetic"}, "notes_on_the_results": {"notes": ["Within 1.5 eV of the Fermi level the density of states, per eV and atom and averaged over about 0.1 eV, is highest (0.67) at −0.95 eV. Within 1.5 eV of the Fermi level it is lowest (0.25) at +0.10 eV."]}, "run_times": {"this_property": ["Our DFT code, r²SCAN single point with density of states (16 atoms, 200 k-points, 1,215-point k-mesh for the density of states, spin-polarised): 2.3 min on 16 vCPUs (AMD EPYC)."]}}